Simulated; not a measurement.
{"formula": "LiSbF4", "space_group": "P2_13", "property": "Mössbauer parameters", "of": {"nucleus": "121Sb"}, "method": {"name": "r²SCAN", "program": "dft", "known_error": "In our tests its isomer shifts missed 16 measured ones by 0.5 mm/s on average, and its quadrupole couplings missed 83 measured ones of various elements, three of them Sb's, by 10% in the median."}, "notes": ["The parameters are for atoms at rest. Velocities are for the γ ray of 37.13 keV. The coupling is eQVzz, for the ground level's tabulated quadrupole moment Q of −543 mb (Stone, IAEA, INDC(NDS)-0833, 2021).", "The isomer shift is against InSb, from the density at the nucleus by a straight line that is fitted to the measured shifts of 16 sites. In our tests that line put InSb itself at +0.47 mm/s, and not at zero. How well it ranks similar crystals hasn't been tested.", "Spin–orbit coupling is left out, which can move the gradients at and beside Sb. In our tests it moved some heavy elements' by next to nothing, and Bi's in Bi₂Se₃ by over half.", "The remaining notes are on the crystal's structure and ground state.", "The gap of a halide in r²SCAN is typically 25 to 35% too narrow, by our tests."], "caution": "The crystal's structure or ground state is in some doubt; see the notes after the results.", "values": {"sites": {"Sb": {"isomer_shift_mm_per_s": -6.73, "quadrupole_coupling_mm_per_s": 15.84, "Vzz_1e21_V_per_m2": -36.1, "asymmetry": 0, "Vzz_axis": "along ⟨111⟩"}}}, "structure": {"cell": {"a": 6.845}, "sites": [["Li", "4a", 0.0837, 0.0837, 0.0837], ["Sb", "4a", 0.3999, 0.3999, 0.3999], ["F", "4a", 0.928, 0.928, 0.928], ["F", "12b", 0.039, 0.6252, 0.1806]], "relaxed_in": "r²SCAN", "starting_structure": "a calculated one from the Materials Project"}, "ground_state": {"method": "r²SCAN", "program": "dft", "energy_above_hull_meV_per_atom": 0, "magnetic_order": "none"}, "notes_on_the_results": {"notes": ["By Löwdin's projections, Sb's valence shell holds 1.75 s and 1.49 p electrons, of which the p orbital along the axis of Vzz holds 0.65 electrons, and the two across it 0.42 each on average. These counts move charge from anions to cations, so they compare only between sites with like neighbours, and to about 0.03 electron. In our tests such counts followed large changes of a gradient, but not always those of about 10%. In a few test crystals an s electron was worth about −19 mm/s of shift, and a p electron +1.", "The remaining notes are on the crystal's structure and ground state.", "Learned potentials relaxed some other structures of this formula and put them higher, and DFT didn't calculate them, so one may still be lower."]}, "run_times": {"this_property": ["r²SCAN single point with electric field gradients (24 atoms, 128 k-points): 16 s on 4 vCPUs (AMD EPYC).", "r²SCAN single point (24 atoms, 128 k-points): 22 s on 4 vCPUs (AMD EPYC).", "Together these used 2.5 vCPU-minutes."]}}